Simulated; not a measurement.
{"formula": "Sr2YCu2NbO8", "space_group": "P4/mmm", "property": "magnetic ordering temperature, exchange couplings and magnons", "method": {"name": "r²SCAN linear response, with a classical Monte Carlo", "program": "The DFT code and UppASD 6.0.2"}, "notes": ["The spins are turned slightly, with all the electrons free to relax, and the energy is mapped on E = −Σ J e·e over pairs of unit vectors, so a positive J favours parallel spins.", "The magnons are from linear spin-wave theory without anisotropy.", "The Curie–Weiss temperature is much rougher than an ordering temperature, and can have the wrong sign where couplings compete.", "A coupling's neighbours are the number of such pairs that an atom of its first site has, on average.", "With the same couplings, quantum spins S would have mean-field and Curie–Weiss temperatures (S + 1)/S times as large as these classical ones.", "The remaining notes are on the crystal's structure and ground state.", "r²SCAN can choose the wrong magnetic order, or give one to a crystal that really has none."], "caution": "Some of these results are doubtful; see the notes after them.", "structure": {"cell": {"a": 3.891, "c": 11.519}, "sites": [["Sr", "2g", 0, 0, 0.299], ["Y", "1a", 0, 0, 0], ["Cu", "2h", 0.5, 0.5, 0.1369], ["Nb", "1d", 0.5, 0.5, 0.5], ["O", "2e", 0, 0.5, 0.5], ["O", "2h", 0.5, 0.5, 0.3296], ["O", "4i", 0, 0.5, 0.1248]], "relaxed_in": "r²SCAN", "starting_structure": "a calculated one from the Open Quantum Materials Database"}, "values": {"neel_temperature_K": 277, "mean_field_temperature_K": 447, "curie_weiss_temperature_K": -322, "model_keeps_the_order": true, "magnon_bandwidth_meV": 443, "fastest_magnon_speed_km_per_s": 160, "slowest_magnon_speed_km_per_s": 13, "mean_spins_with_what_they_induce_μB": {"Cu": 0.65}, "chief_couplings": [{"pair": "Cu–Cu", "distance_Å": 3.15, "neighbours": 1, "spins": "opposed", "J_meV": -3.4}, {"pair": "Cu–Cu", "distance_Å": 3.89, "neighbours": 4, "spins": "opposed", "J_meV": -21.2}, {"pair": "Cu–Cu", "distance_Å": 5.01, "neighbours": 4, "spins": "parallel", "J_meV": 0.9}, {"pair": "Cu–Cu", "distance_Å": 5.5, "neighbours": 4, "spins": "parallel", "J_meV": 5.1}, {"pair": "Cu–Cu", "distance_Å": 7.78, "neighbours": 4, "spins": "parallel", "J_meV": -2.4}, {"pair": "Cu–Cu", "distance_Å": 8.7, "neighbours": 8, "spins": "opposed", "J_meV": -1.1}, {"pair": "Cu–Cu", "distance_Å": 9.23, "neighbours": 4, "spins": "parallel", "J_meV": 0.03}]}, "ground_state": {"method": "r²SCAN", "program": "dft", "energy_above_hull_meV_per_atom": 43, "magnetic_order": "antiferromagnetic"}, "notes_on_the_results": {"notes": ["In this calculation it is an insulator.", "All of one atom's couplings add up to: Cu +116 meV. In such a sum each counts as positive where it favours this order. The model fades them out between 7 and 14 Å, and each sum is of the faded ones, though the chief couplings are given whole. In the model, parallel spins lie 99 meV per spin above this order, with the structure held.", "In the model this order is stable against every small turn, so no spiral, canting or other order lies lower.", "In one direction its order has next to no stiffness, since its layers or chains are hardly coupled or since couplings cancel, and a lone layer or chain of such spins never quite orders. So the Monte Carlo's figure is only an estimate: the temperature at which the order spreads across the finite sample that was simulated, or across one of its layers. Whether and where the real crystal orders would depend on its anisotropy and on quantum fluctuations, which are left out.", "The response is on a k-mesh of 72 points, with a smearing of 0.05 eV.", "On Cu, r²SCAN's magnons are probably too high, as Sr₂CuO₂Cl₂'s are by nearly half.", "The remaining notes are on the crystal's structure and ground state.", "Without a U, the gap in r²SCAN of a compound with moments on an open d shell can be several times too narrow."]}, "run_times": {"this_property": ["r²SCAN single point (28 atoms, 75 k-points, spin-polarised, light settings): 10 s on 16 vCPUs (AMD EPYC).", "r²SCAN single point with exchange couplings (28 atoms, 72 k-points, spin-polarised): 5.1 min on 16 vCPUs (Intel Xeon).", "UppASD, classical Heisenberg Monte Carlo temperature scan with the model's ground state and spin waves (4 spins and 248 couplings per cell, supercells of some thousands of spins): 9.9 min on 2 vCPUs (AMD EPYC).", "Together these used 1.7 vCPU-hours."]}}